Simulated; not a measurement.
{"title": "On α-AlF₃(01-12) with one added AlF₃ unit, one Al atom takes 1 CH₃CN", "sort": "ligand addition", "process": "A model of a step in thermal atomic layer etching. Materials and reagents are varied systematically, so this pair needn't be a known or workable etch.", "surface": "α-AlF₃(01-12) with one added AlF₃ unit. The reacting atom is the added Al. It starts with 5 F as neighbours, of which 1 F is terminal.", "notation": "Each energy is that of its equation's right side less the left, so it's negative where energy is released. What isn't in square brackets is a gas.", "series": [{"series": "On fluorides and fluorinated surfaces, a metal atom takes 1 CH₃CN", "what_changes": "the surface", "here": "α-AlF₃(01-12) with one added AlF₃ unit"}, {"series": "On surfaces of AlF₃, a metal atom takes 1 CH₃CN", "what_changes": "the face or the site", "here": "α-AlF₃(01-12) with one added AlF₃ unit"}, {"series": "On α-AlF₃(01-12) with one added AlF₃ unit, one Al atom takes 1 of a neutral base", "what_changes": "the ligand", "here": "CH₃CN"}, {"series": "On α-AlF₃(01-12) with one added AlF₃ unit, one Al atom takes one CH₃CN after another", "what_changes": "their number", "here": 1}], "method": {"slab": "The slab was cut from the crystal, at r²SCAN+rVV10's lattice, as a stoichiometric and nonpolar one whose ending the learned potential PET-MAD chose. Both its sides were relaxed in r²SCAN+rVV10 before its lowest atoms were held. One formula unit was then put on top, in the lowest place that the potential found, as a model of a rough surface. For this record DFT relaxed all but the 56 held atoms of the slab's 196 (Al₄₉F₁₄₇), in a periodic cell of 13.87 by 13.87 Å at 88° (1.92 nm²) that is 32.5 Å high.", "dft": "Plane-wave PAW DFT in our DFT code, with a cutoff of 570 eV (around which the plane waves fade out), the Γ point alone, Gaussian smearing of 0.02 eV and a dipole correction. Each gas is one molecule in a box, at the same cutoff. Structures were converged on r²SCAN+rVV10's own forces, to 0.03 eV/Å unless a doubt says otherwise, by our optimiser, in which a learned potential only chooses the next point. Each energy is then a single point with a search for lower electronic states, magnetic ones included. The values in HSE06-D3(BJ), rev-vdW-DF2, RPBE and ωB97M-V are such single points on r²SCAN+rVV10's structures, and not those methods' own minima or saddles. RPBE has no dispersion term, so can put a state that dispersion binds, as it does a large adsorbed molecule, far too high.", "search": "Each changed surface was searched with the potential PET-MAD-S 1.6, learned from r²SCAN without spin, with D3(BJ) added, in 192 to 480 relaxations from random starts, short hot dynamics, ligands placed anew and hops of anions. Only forms in which every ligand is whole and bonded to the reacting atom, and no other metal atom has moved by over 1.6 Å, were counted. Those counts include a deeper search, from new starts and with more moves of anions, for the surface without its Al atom and 3 F. The vacancy was also searched without the limit on moves, which gained 0.1 eV at most. More starts were then made from these states' forms and their relatives' (with other ligands, or more or fewer, on this slab or a like one), and most were first relaxed and ranked with a second learned potential. Such a start led DFT to the given form of [the surface with 1 CH₃CN on its Al atom]. This record's counts and times leave out that ranking, and the starts that weren't kept. Molecules' shapes and spins were searched with the learned potential OrbMol-v2. DFT relaxed the lowest one or few of each, and its own lowest is given. A lower form may exist.", "crystal": "The bulk crystal is AlF₃ in the space group R-3c, relaxed in r²SCAN+rVV10, with a 5×5×5 mesh of k-points."}, "known_errors": ["This sort of step hasn't been checked against measurements on surfaces.", "A search with twice the effort and another seed led DFT to a form of one of the changed surfaces over 0.1 eV lower in 11 of 46 repeated cases (by up to 1.33 eV). Those repeats were made without any deeper search. On halides, slabs with 1.5 to 2.1 times the atoms changed 12 cases' energies by 0.076 eV on average (2.1% of their mean size), and by at most 0.22. VASP, on the same structures and where it found the same total moments, changed 26 cases' energies by 0.035 eV on average (1.3% of their mean size), and by at most 0.18. A finer k-mesh changed 24 cases' energies by 0.007 eV on average (0.2% of their mean size), and by at most 0.08.", "With two or more ligands on the atom, one search alone can miss a far lower form. ", "Molecules and crystals passed our check of the changes between like cases, against measured or tabulated enthalpies, which include the vibrations that these energies lack. r²SCAN+rVV10's mean errors, with their shares of the enthalpies' mean size, were 0.17 eV (5%) for 19 sublimations of halides, 0.10 eV (9%) for 13 gaseous dimers and adducts, 0.31 eV (33%) for 9 gas reactions that each exchange two to four F for Cl (half of it from InF₃ alone) and 0.33 eV (35%) for 4 reactions that form gaseous acetylacetonates. In the first two groups its values mostly lie above the enthalpies. On r²SCAN+rVV10's structures the four shares were 4, 8, 50 and 52% in HSE06-D3(BJ); 11, 10, 39 and 46% in rev-vdW-DF2; 43, 42, 41 and 53% in RPBE; 4, 5, 35 and 24% in ωB97M-V.", "Energies are electronic ones, extrapolated to no smearing, with no zero-point, thermal or entropy terms and no spin–orbit coupling. They hold for this slab and coverage, and the slab's size wasn't varied for this case.", "These are differences between minima. No barrier was calculated, nor any decomposition of the ligands, and each gas is the one written molecule, though some would condense or form larger ones."], "values": [{"quantity": "energy to take up the last ligand", "definition": "[the starting surface] + CH₃CN → [the surface with 1 CH₃CN on its Al atom]", "eV": {"r²SCAN+rVV10": -1.15, "HSE06-D3(BJ)": -1.07, "rev-vdW-DF2": -1.13, "RPBE": -0.63, "ωB97M-V": -1.1}, "agreement": "The 4 methods with dispersion agree on the sign, and span 0.08 eV, or 7% of r²SCAN+rVV10's value. RPBE, without dispersion, has the same sign as r²SCAN+rVV10."}, {"quantity": "energy for the atom to leave with its ligands", "definition": "[the surface with 1 CH₃CN on its Al atom] → [the surface without its Al atom and 3 F] + AlF₃(CH₃CN)", "eV": {"r²SCAN+rVV10": 3.17, "HSE06-D3(BJ)": 2.83, "rev-vdW-DF2": 2.63, "RPBE": 1.31, "ωB97M-V": 3.02}, "agreement": "The 4 methods with dispersion agree on the sign, and span 0.54 eV, or 17% of r²SCAN+rVV10's value. RPBE, without dispersion, has the same sign as r²SCAN+rVV10."}, {"quantity": "energy for the atom to leave as its plain halide", "definition": "[the starting surface] → [the surface without its Al atom and 3 F] + AlF₃", "eV": {"r²SCAN+rVV10": 3.51, "HSE06-D3(BJ)": 3.19, "rev-vdW-DF2": 2.85, "RPBE": 1.82, "ωB97M-V": 3.32}, "agreement": "The 4 methods with dispersion agree on the sign, and span 0.66 eV, or 19% of r²SCAN+rVV10's value. RPBE, without dispersion, has the same sign as r²SCAN+rVV10."}, {"quantity": "energy of the whole removal from this site", "definition": "[the starting surface] + CH₃CN → [the surface without its Al atom and 3 F] + AlF₃(CH₃CN)", "eV": {"r²SCAN+rVV10": 2.02, "HSE06-D3(BJ)": 1.76, "rev-vdW-DF2": 1.5, "RPBE": 0.67, "ωB97M-V": 1.92}, "agreement": "The 4 methods with dispersion agree on the sign, and span 0.52 eV, or 26% of r²SCAN+rVV10's value. RPBE, without dispersion, has the same sign as r²SCAN+rVV10."}, {"quantity": "energy of the whole removal from the bulk crystal", "definition": "[one Al atom's share of the bulk crystal] + CH₃CN → AlF₃(CH₃CN)", "eV": {"r²SCAN+rVV10": 1.93, "HSE06-D3(BJ)": 1.7, "rev-vdW-DF2": 1.48, "RPBE": 0.67, "ωB97M-V": 1.85}, "agreement": "The 4 methods with dispersion agree on the sign, and span 0.45 eV, or 23% of r²SCAN+rVV10's value. RPBE, without dispersion, has the same sign as r²SCAN+rVV10."}], "notes": ["In the search for the surface with 1 CH₃CN on its Al atom, the learned potential met a form 0.75 eV below the given one, in which a ligand was no longer bonded to the reacting atom, and which DFT didn't calculate. That form was passed over, so the state may be metastable."], "states": {"about": "All of these are r²SCAN+rVV10's, unless a key names another method. An atom's number is its place in the cell, and a bonded neighbour is any atom within about 1.3 times the sum of the covalent radii. A slab's gap and edges are those of the whole thin slab at its k-points, surface states and underside included, so they aren't the material's own. Where a molecule has no bound empty level, its LUMO is a state of its box. The dipole is the whole cell's, and is positive where its positive end is on top. Numbers differ from state to state. Positions are those of the reacting atom, its ligands and their bonded neighbours, or of the atoms around a vacancy, with the vacuum along +z.", "each": [{"state": "the starting surface", "formula": "Al₄₉F₁₄₇", "bonded_neighbours_Å": {"Al193": "F195 1.63, F181 1.83, F196 1.84, F194 1.84, F183 1.85"}, "bonds_that_tie_it_to_the_surface_Å": {"Al193": [1.83, 1.84, 1.84, 1.85]}, "bader_charges_e": {"Al193": 2.64}, "gap_eV": {"r²SCAN+rVV10": 6.67, "HSE06-D3(BJ)": 8.11}, "band_edges_from_the_vacuum_eV": {"r²SCAN+rVV10": {"highest_filled": -9.94, "lowest_empty": -3.27}, "HSE06-D3(BJ)": {"highest_filled": -11.13, "lowest_empty": -3.02}}, "dipole_e_Å": 0.18, "positions_Å": "F181 3.50 0.83 16.38; F183 1.04 3.36 16.57; Al193 2.30 2.06 16.99; F194 1.07 0.82 16.41; F195 2.34 2.02 18.61; F196 3.59 3.25 16.41"}, {"state": "the surface with 1 CH₃CN on its Al atom", "formula": "Al₄₉C₂H₃NF₁₄₇", "other_starts_relaxed_by_dft_lie_higher_by_eV": [0.34, 0.34, 0.39, 0.39], "bonded_neighbours_Å": {"Al193": "F195 1.62, F196 1.72, F181 1.73, N197 1.85"}, "bonds_that_tie_it_to_the_surface_Å": {"Al193": [1.72, 1.73]}, "ligands'_bonds_to_metal_atoms_Å": ["CH₃CN: N197–Al193 1.85"], "rise_from_its_starting_place_Å": 0.57, "bader_charges_e": {"Al193": 2.62, "N197": -1.6, "sum over the ligands": 0.06}, "gap_eV": {"r²SCAN+rVV10": 6.0, "HSE06-D3(BJ)": 7.61}, "band_edges_from_the_vacuum_eV": {"r²SCAN+rVV10": {"highest_filled": -8.82, "lowest_empty": -2.81}, "HSE06-D3(BJ)": {"highest_filled": -9.99, "lowest_empty": -2.38}}, "dipole_e_Å": 1.27, "positions_Å": "F181 3.75 0.83 16.48; Al193 3.81 2.18 17.56; F195 4.79 1.95 18.83; F196 4.29 3.43 16.50; N197 2.03 2.37 18.03; C198 0.89 2.22 18.13; C199 -0.51 2.05 18.32; H200 -0.91 1.44 17.51; H201 -0.98 3.04 18.32; H202 -0.68 1.54 19.27"}, {"state": "CH₃CN", "formula": "C₂H₃N", "bader_charges_e": {"N1": -1.26}}, {"state": "the surface without its Al atom and 3 F", "formula": "Al₄₈F₁₄₄", "bonded_neighbours_Å": {"F180": "Al35 1.66", "F192": "Al45 1.66", "Al45": "F192 1.66, F173 1.84, F169 1.84, F182 1.85, F174 1.86, F168 1.90", "Al34": "F150 1.73, F173 1.76, F149 1.76, F148 1.76, F152 1.76", "Al47": "F146 1.73, F65 1.75, F169 1.76, F145 1.76, F175 1.76", "F182": "Al16 1.76, Al45 1.85", "Al16": "F101 1.73, F102 1.75, F100 1.76, F182 1.76, F103 1.76"}, "gap_eV": {"r²SCAN+rVV10": 6.76, "HSE06-D3(BJ)": 8.2}, "dipole_e_Å": 0.0, "positions_Å": "Al16 -2.95 3.88 14.53; Al34 3.98 3.88 14.53; Al45 0.55 3.86 14.92; Al47 0.38 0.41 14.53; F180 3.59 0.81 16.50; F182 -1.21 4.09 14.41; F192 0.24 4.27 16.49"}, {"state": "AlF₃(CH₃CN)", "formula": "AlC₂H₃NF₃", "bonded_neighbours_Å": {"Al1": "F2 1.65, F3 1.65, F4 1.65, N5 1.97"}, "bader_charges_e": {"Al1": 2.61, "F2": -0.88, "F3": -0.88, "F4": -0.88, "N5": -1.45}, "homo_lumo_gap_eV": {"r²SCAN+rVV10": 6.28, "HSE06-D3(BJ)": 7.89}, "positions_Å": "Al1 7.12 10.04 7.43; F2 8.38 10.77 6.65; F3 6.09 9.16 6.49; F4 6.43 10.90 8.66; N5 8.05 8.62 8.42; C6 8.59 7.80 9.00; C7 9.28 6.76 9.72; H8 8.55 6.09 10.17; H9 9.89 7.21 10.50; H10 9.91 6.20 9.04"}, {"state": "AlF₃", "formula": "AlF₃", "bonded_neighbours_Å": {"Al1": "F4 1.63, F3 1.63, F2 1.63"}, "bader_charges_e": {"Al1": 2.6, "F4": -0.87}}]}, "run_times": ["r²SCAN+rVV10 relaxation in our DFT code, with the learned potential PET-MAD choosing the steps, 8 runs (192 to 202 atoms): 95 to 580 s each on 16 vCPUs (AMD EPYC, Intel Xeon, Intel Xeon 6975P-C).", "r²SCAN+rVV10 single point in our DFT code, with a search for lower electronic states, 8 runs (192 to 202 atoms): 101 to 308 s each on 16 vCPUs (AMD EPYC, AMD EPYC 9755, Intel Xeon).", "search for low forms with the learned potential PET-MAD and D3(BJ), 5 runs (192 to 202 atoms): 4,066 to 7,269 s each on 16 vCPUs (AMD EPYC).", "search for low forms with the learned potential PET-MAD and D3(BJ) (196 atoms): 4,768 s on 32 vCPUs (AMD EPYC).", "rev-vdW-DF2 single point in our DFT code, with a search for lower electronic states, 4 runs (192 to 202 atoms): 75 to 194 s each on 16 vCPUs (AMD EPYC, AMD EPYC 9755).", "RPBE single point in our DFT code, with a search for lower electronic states, 4 runs (192 to 202 atoms): 63 to 128 s each on 16 vCPUs (AMD EPYC, AMD EPYC 9755, Intel Xeon).", "HSE06-D3(BJ) single point in our DFT code, with a search for lower electronic states (196 atoms): 17 s on one H200.", "ωB97M-V single point in our DFT code, with a search for lower electronic states (196 atoms): 52 s on one H200.", "HSE06-D3(BJ) single point in our DFT code, with a search for lower electronic states (202 atoms): 23 s on one H100.", "ωB97M-V single point in our DFT code, with a search for lower electronic states (202 atoms): 89 s on one H100.", "search for a molecule's low forms with the learned potential OrbMol-v2, 3 runs (4 to 10 atoms): 13 to 21 s each on 8 vCPUs (AMD EPYC).", "r²SCAN+rVV10 relaxation of a molecule in our DFT code, with the learned potential OrbMol-v2 choosing the steps, 3 runs (4 to 10 atoms): 13 to 27 s each on 16 vCPUs (AMD EPYC).", "r²SCAN+rVV10 single point of a molecule in our DFT code, with a search for lower electronic states, 3 runs (4 to 10 atoms): 29 to 68 s each on 8 vCPUs (AMD EPYC, Intel Xeon).", "rev-vdW-DF2 single point of a molecule in our DFT code, with a search for lower electronic states, 3 runs (4 to 10 atoms): 18 to 59 s each on 8 vCPUs (AMD EPYC).", "RPBE single point of a molecule in our DFT code, with a search for lower electronic states, 3 runs (4 to 10 atoms): 10 to 82 s each on 8 vCPUs (AMD EPYC, Intel Xeon).", "HSE06-D3(BJ) single point of a molecule in our DFT code, with a search for lower electronic states, 2 runs (4 to 6 atoms): 20 to 26 s each on 8 vCPUs (AMD EPYC).", "a run of our DFT code that needed more memory (6 atoms): 226 s on 8 vCPUs (Intel Xeon).", "ωB97M-V single point of a molecule in our DFT code, with a search for lower electronic states, 2 runs (6 to 10 atoms): 77 to 88 s each on 16 vCPUs (AMD EPYC).", "HSE06-D3(BJ) single point in our DFT code, with a search for lower electronic states, 2 runs (192 atoms): 418 to 428 s each on 16 vCPUs (AMD EPYC).", "ωB97M-V single point in our DFT code, with a search for lower electronic states, 2 runs (192 atoms): 1,727 to 2,219 s each on 16 vCPUs (AMD EPYC).", "HSE06-D3(BJ) single point of a molecule in our DFT code, with a search for lower electronic states (10 atoms): 43 s on 16 vCPUs (AMD EPYC).", "ωB97M-V single point of a molecule in our DFT code, with a search for lower electronic states (4 atoms): 63 s on 8 vCPUs (AMD EPYC).", "r²SCAN+rVV10 single point of the bulk crystal in our DFT code, with a search for lower electronic states (8 atoms): 4 s on 16 vCPUs (AMD EPYC).", "rev-vdW-DF2 single point of the bulk crystal in our DFT code, with a search for lower electronic states (8 atoms): 4 s on 16 vCPUs (AMD EPYC).", "RPBE single point of the bulk crystal in our DFT code, with a search for lower electronic states (8 atoms): 3 s on 16 vCPUs (AMD EPYC).", "HSE06-D3(BJ) single point of the bulk crystal in our DFT code, with a search for lower electronic states (8 atoms): 42 s on 16 vCPUs (AMD EPYC).", "ωB97M-V single point of the bulk crystal in our DFT code, with a search for lower electronic states (8 atoms): 23 s on one H200."]}